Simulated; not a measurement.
{"formula": "Al4SnO7", "space_group": "Pmn2_1", "property": "point defect", "of": {"defect": "interstitial O"}, "method": {"name": "r²SCAN supercell at one k-point, searched from several starting structures in PBEsol, corrected for its size, and set against HSE06's band edges", "program": "VASP 6.6.1, with our DFT code for the band edges and the permittivity, and pydefect 0.10.1 for the correction"}, "notes": ["Charges from +2 to −2 were calculated, in a supercell of 96 atoms whose images lie 10.4 Å apart. There, at one mean-value k-point, away from Γ, VASP relaxed 16 defect structures with PBEsol, and then, with r²SCAN, the best at each charge that the defect held. A relaxation stops, often at its first step in the second functional, once it is predicted to gain under 4 meV more in the first or 8 meV in the second, and that gain is counted. One that runs out of steps may have up to 50 meV left. The size correction (after Kumagai and Oba) uses a static permittivity of 5.7 to 8.5 by axis.", "The remaining notes are on the crystal's structure and ground state.", "The gap in r²SCAN is typically 20 to 30% too narrow, by our tests."], "caution": "Some of these results are doubtful; see the notes after them.", "values": {"host_band_gap_eV": 4.67, "stable_charges": [0, -2], "transition_levels": [{"charges": "0/-2", "above_valence_band_eV": 2.27, "below_conduction_band_eV": 2.4}], "formation_energy_with_fermi_level_at_valence_band_top_eV": {"+2": 3.25, "+1": 3.24, "0": 3.11, "-1": 5.8, "-2": 7.64}, "formation_energy_with_fermi_level_in_mid_gap_eV": 2.97, "growth_for_these_energies": {"favours_the_defect": "most", "chemical_potentials_from_elements_at_0_K_eV": {"O": -2.8}, "in_equilibrium_with": ["the phases into which the crystal would decompose, in its place", "elemental Sn", "solid SnO₂ from the Materials Project"]}, "capture_of_a_carrier": {"charge_before": -1, "captures": "hole", "zero_phonon_line_eV": 2.7, "relaxation_energy_eV": 2.42, "mean_phonon_energy_meV": null, "huang_rhys_factor": null, "classical_barrier_to_nonradiative_capture_eV": null, "emission_peak_if_radiative_eV": null, "emission_width_at_300_K_eV": null}}, "structure": {"cell": {"a": 12.64, "b": 5.177, "c": 4.966}, "sites": [["Al", "4b", 0.1207, 0.1699, 0], ["Al", "4b", 0.2443, 0.6732, 0.0139], ["Sn", "2a", 0, 0.6663, 0.3401], ["O", "2a", 0, 0.3104, 0.1005], ["O", "4b", 0.1237, 0.8375, 0.0835], ["O", "4b", 0.1479, 0.1957, 0.6646], ["O", "4b", 0.2199, 0.3643, 0.1676]], "relaxed_in": "r²SCAN", "starting_structure": "a calculated one from the Alexandria database"}, "ground_state": {"method": "r²SCAN", "program": "our DFT code", "energy_above_hull_meV_per_atom": 110, "magnetic_order": "none"}, "notes_on_the_results": {"notes": ["Aligned by the mean electrostatic potential, HSE06's valence-band top lies 0.50 eV below r²SCAN's, and its conduction-band bottom 0.22 eV above r²SCAN's, whose gap is 3.95 eV with the supercell's settings. These values leave out spin–orbit coupling, which narrows the ground state's gap by 0.02 eV. Unless it is said below, a deep level stays put while those edges move, so its depth changes by that edge's shift.", "The level (0/−2) takes more than one electron at once (negative U), and there the charge −1 lies 0.43 eV higher. No positive state was found to be stable in the gap (though the crossing (+1/0) lies only 0.13 eV inside the valence band).", "At a charge of −2, it has 2 Al at 1.87 Å and 1 Sn at 2.07 Å, and 4 O atoms have moved 0.7 to 0.9 Å away from it. At a charge of 0, it has 1 Sn at 1.85 Å.", "At a charge of +2 it or the atoms near it can rearrange, but the best such structure that was found misses being stable by 0.14 eV where it comes nearest: it has 1 O at 1.48 Å, and one O atom has moved 1.3 Å away from it.", "These energies put the crystal 110 meV per atom above its competing phases of other formulas, so it is taken as level with them, which narrows the chemical potentials' range or fixes them. From its element at 0 K, whatever else that would form, it costs 2.80 eV less.", "At a charge of −1 the defect can capture a hole from the valence-band top, which frees 2.70 eV. The atoms then rearrange, by 10.4 amu^½ Å in mass-weighted distance, and give 2.42 eV to phonons, so the emission peaks at 0.28 eV. Of that relaxation, 0.27 eV is the correction for the cell's size, mostly for the ions' polarisation beyond it. The motion and its forces are only those within the cell. An atom moves by 1.5 Å or more, so that distance is too long if a like site lies nearer. By the forces that set off that motion, the phonons' mean energy is 14 meV, and so the Huang–Rhys factor is 169. That makes the band 0.44 eV wide at half its height in the cold, and 0.84 eV at 300 K. The two states' parabolas cross 0.01 eV up, which is the classical barrier to capture without light. Any error in HSE06's gap passes into these energies. This capture is at the level (0/−1), 2.70 eV above the valence-band top and 1.97 eV below the conduction-band bottom. That isn't among the levels above, since the state at a charge of −1 misses being stable by 0.43 eV where it comes nearest. In that state, with one unpaired electron and 48% of the atoms' spin on one Sn, it has 2 Al at 1.90 Å and 1 Sn at 2.01 Å. One pair of parabolas doesn't describe so long a move, so the phonons' energy, the Huang–Rhys factor and the barrier can't be trusted. By these energies so much of what the capture frees goes to phonons that it would hardly give light, so its peak and width are only for information. The hole is taken from its band's edge, though by this method it first traps itself in this crystal, by 0.74 eV, which would lower the zero-phonon line by as much. In our tests in GaN, this method's emission peaks were 0.15 to 0.9 eV too low.", "O₂ is taken as no richer than at 1000 K and 1 bar, and all else is at 0 K. With the Fermi level less than 0.85 eV below the conduction-band bottom its energy is below zero, so it would form until it had pushed the Fermi level back. No growth is in equilibrium with so unstable a crystal. Its own atoms' chemical potentials are on average 0.11 eV higher than those that are used, and one element's may be many times that, which would shift the formation energies, but not the levels.", "At a charge of +1, where it isn't stable, the last carriers may be the band's own, which only so small a cell holds near the defect. Each charge's spin was chosen at a k-point that splits degenerate levels, and in PBEsol unless another came close there, so a higher one may be the true one. Only its likeliest places were calculated, so a lower one may have been missed. Only the nearest neighbours are listed, so longer bonds may be left out. HSE06 often makes so wide a gap too narrow, by a few tenths of an eV or, in the widest, by over 2 eV, so levels may lie further from one edge or both than is given, and one just inside the true gap may be missed. The edges' error also passes into the formation energies of charged states, and of those with a shallow or localised carrier."], "on_the_method": {"known_error": "This sort of defect wasn't checked systematically, but donors' levels deeper than 0.1 eV were 0.4 eV from measured ones on average, and anion vacancies' 0.6 eV; formation energies were 0.5 eV off for Schottky and Frenkel pairs, nearly all in halides, and a like calculation of neutral oxygen vacancies was 0.8 eV off."}}, "run_times": {"this_property": ["Our DFT code, r²SCAN single point (24 atoms, 32 k-points): 14 s on 4 vCPUs (AMD EPYC).", "Our DFT code, HSE06 single point with band energies (24 atoms, 18 k-points, bands at 1 k-point): 74 s on 16 vCPUs (AMD EPYC).", "Our DFT code, r²SCAN single point with band energies (24 atoms, 64 k-points, bands at 4 k-points): 19 s on 4 vCPUs (AMD EPYC).", "Our DFT code, r²SCAN DFPT Γ-point phonons, permittivity and Born charges with their ground state (24 atoms, 32 k-points, further k-points of its own for the field's response): 62 s on 16 vCPUs (AMD EPYC).", "pydefect, finite-size charge corrections, 16 runs: 2 to 4 s each on 4 vCPUs (AMD EPYC), summing to 48 s.", "Its runs, timed or not, include those on the perfect crystal, and any on an element, but not those behind its hull of competing phases."]}}